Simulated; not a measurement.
{"formula": "Ba3Si2B6O16", "space_group": "P-1", "property": "spin–orbit splittings at the band edges", "method": {"name": "r²SCAN with spin–orbit coupling", "program": "dft", "known_error": "In our tests on 11 semiconductors with no atom heavier than tellurium, r²SCAN's split-off energies were typically 5% under the measured ones (in Carrier and Wei, arXiv:cond-mat/0403409), while its gaps are usually too narrow, and its spin splittings have had only one test against measurement (Sakano et al., arXiv:1205.3005)."}, "notes": ["The bands, and so the gap, were made self-consistent with spin–orbit coupling, with no atom moved.", "The crystal has an inversion, which with time reversal keeps every level twofold, so no band's spins are split.", "Coordinates of k are in the reciprocal axes of the conventional cell.", "The remaining notes are on the crystal's structure and ground state.", "The gap in r²SCAN is typically 20 to 30% too narrow, by our tests."], "values": {"r²SCAN_gap_without_the_coupling_eV": 6.25, "r²SCAN_gap_with_the_coupling_eV": 6.25, "valence_top_at": "zone-boundary point k = (0, 0, 0.5)", "conduction_bottom_at": "Γ", "valence_spin_splitting_meV": 0, "valence_spin_splitting_coefficient_α_eV_Å": 0, "conduction_spin_splitting_meV": 0, "conduction_spin_splitting_coefficient_α_eV_Å": 0}, "structure": {"cell": {"a": 5.032, "b": 7.573, "c": 8.547, "alpha": 77.18, "beta": 77.73, "gamma": 87.36}, "sites": [["Ba", "1a", 0, 0, 0], ["Ba", "2i", 0.121, 0.5799, 0.7342], ["Si", "2i", 0.2594, 0.174, 0.5595], ["B", "2i", 0.3162, 0.7597, 0.296], ["B", "2i", 0.4688, 0.3046, 0.9755], ["B", "2i", 0.4784, 0.0914, 0.253], ["O", "2i", 0.028, 0.7263, 0.3884], ["O", "2i", 0.2001, 0.3242, 0.9944], ["O", "2i", 0.2789, 0.9723, 0.6723], ["O", "2i", 0.2847, 0.1785, 0.3665], ["O", "2i", 0.3555, 0.639, 0.1784], ["O", "2i", 0.3648, 0.9451, 0.2051], ["O", "2i", 0.4043, 0.7718, 0.8955], ["O", "2i", 0.4978, 0.7057, 0.415]], "relaxed_in": "r²SCAN", "starting_structure": "a measured one from the Crystallography Open Database"}, "ground_state": {"method": "r²SCAN", "program": "dft", "energy_above_hull_meV_per_atom": 0, "magnetic_order": "none"}, "notes_on_the_results": {"notes": ["Without the coupling, neither edge is a threefold level that lies clear of the other bands, so no split-off energy is given."]}, "run_times": {"this_property": ["r²SCAN+SOC single point with band energies (27 atoms, 36 k-points, with a search for the band edges): 6.7 min on 16 vCPUs (AMD EPYC)."]}}